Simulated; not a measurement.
{"formula": "CuSc5Te8", "space_group": "F-43m", "property": "electronic permittivity and Born charges", "method": {"name": "HSE06 perturbation theory, with the ions held, on the structure from r²SCAN+rVV10", "program": "dft", "known_error": "In our tests of HSE06 on 19 crystals without moments, the electronic permittivity was typically 2% from the measured one, and at worst 35% too low."}, "notes": ["The indices and the reflectance, at normal incidence, hold well below the gap and above the vibrations, and the polarisability is by Clausius and Mossotti's relation.", "Tensors have x along a and y in the plane of a and b, and a Born tensor is that of the atom at its site's listed position, with a row for each direction of the field. An element's sites are numbered in the structure's order.", "The structure's stability wasn't tested in HSE06.", "The values leave out spin–orbit coupling.", "The remaining notes are on the crystal's structure and ground state.", "r²SCAN+rVV10 puts Cu's and Ag's filled d levels too high, so such a compound's gap is typically 0.6 to 1.1 eV too narrow, and can close.", "With spin–orbit coupling a gap in r²SCAN+rVV10 is usually too narrow, so it needn't be nearer the real one than the gap without."], "caution": "Some of these results are doubtful; see the notes after them.", "values": {"electronic_permittivity": 8.64, "refractive_index": 2.94, "principal_refractive_indices": [2.939, 2.939, 2.939], "birefringence": 0.0, "reflectance_below_the_gap": 0.242, "electronic_polarisability_Å3_per_formula_unit": 72.6, "electronic_permittivity_tensor": [[8.64, 0, 0], [0, 8.64, 0], [0, 0, 8.64]], "born_charges_e": [{"site": "Cu", "mean": 1.12}, {"site": "Sc1", "mean": 3.37}, {"site": "Sc2", "mean": 3.41, "tensor": [[3.41, 0.53, 0.53], [0.53, 3.41, 0.53], [0.53, 0.53, 3.41]]}, {"site": "Te1", "mean": -2.38, "tensor": [[-2.38, -0.46, -0.46], [-0.46, -2.38, -0.46], [-0.46, -0.46, -2.38]]}, {"site": "Te2", "mean": -2.16, "tensor": [[-2.16, 0.04, 0.04], [0.04, -2.16, 0.04], [0.04, 0.04, -2.16]]}]}, "structure": {"cell": {"a": 11.921}, "sites": [["Cu", "4a", 0, 0, 0], ["Sc", "4c", 0.25, 0.25, 0.25], ["Sc", "16e", 0.6316, 0.6316, 0.6316], ["Te", "16e", 0.3836, 0.3836, 0.3836], ["Te", "16e", 0.8739, 0.8739, 0.8739]], "relaxed_in": "r²SCAN+rVV10", "starting_structure": "a calculated one from the Alexandria database"}, "ground_state": {"method": "r²SCAN+rVV10", "program": "dft", "energy_above_hull_meV_per_atom": 70, "magnetic_order": "none"}, "notes_on_the_results": {"notes": ["Where the gap without exact exchange is narrow or closed, as it is here, HSE06's electronic permittivity can be far off."]}, "run_times": {"this_property": ["HSE06 single point (14 atoms, 3×3×3 k-mesh): 45 s on 16 vCPUs (Intel Xeon).", "HSE06 DFPT permittivity and Born charges with their ground state (14 atoms, 3×3×3 k-mesh, 6×6×6 k-mesh for the field's response in a reduced basis, 2×2×2 k-mesh for the exact exchange in that response): 15 min on 32 vCPUs (Intel Xeon).", "Together these used 8.5 vCPU-hours."]}}